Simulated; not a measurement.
{"formula": "RbPu4O12", "space_group": "P-1", "property": "electric field gradients and quadrupole couplings", "method": {"name": "r²SCAN+U (U = 1 eV on Pu)", "program": "dft", "known_error": "In our tests on 74 crystals, none a known magnet or with a U, 83 quadrupole couplings lay typically 10% from the measured ones, but small ones can be far off, and in four salts with nearly degenerate d orbitals Fe's Mössbauer splittings were mostly 1.6 to 3 times too large."}, "notes": ["The gradients are for atoms at rest. Vzz is the tensor's principal value of largest size. A coupling is the size of eQVzz/h, for the isotope's tabulated quadrupole moment Q (Stone, IAEA, INDC(NDS)-0833, 2021). A site's number counts its element's sites in the structure's order.", "Spin–orbit coupling is left out, which can move the gradients at and beside Pu. In our tests it moved some heavy elements' by next to nothing, and Bi's in Bi₂Se₃ by over half.", "The gradients are those of the magnetic state, whose order, uneven filling of the orbitals or slight distortion can give a site a gradient or an asymmetry that the structure's symmetry forbids. Where it makes a site's atoms differ, the largest is given. An NQR line leaves out the hyperfine field of that order, which would split it.", "The remaining notes are on the crystal's structure and ground state.", "With spin–orbit coupling a gap in r²SCAN+U is usually too narrow, so it needn't be nearer the real one than the gap without.", "r²SCAN+U can choose the wrong magnetic order, or give one to a crystal that really has none.", "With a U, an order of the f orbitals can distort a crystal far more than it really does."], "caution": "Some of these results are doubtful; see the notes after them.", "values": {"sites": {"Rb": {"Vzz_1e21_V_per_m2": 2.78, "asymmetry": 0.78, "Vzz_axis": "at 55° to its shortest bond (to O)", "isotope": "87Rb", "quadrupole_coupling_size_MHz": 8.98, "highest_NQR_line_MHz": 4.92}, "Pu1": {"Vzz_1e21_V_per_m2": null}, "Pu2": {"Vzz_1e21_V_per_m2": null}, "Pu3": {"Vzz_1e21_V_per_m2": null}, "Pu4": {"Vzz_1e21_V_per_m2": null}, "O1": {"Vzz_1e21_V_per_m2": 6.19, "asymmetry": 0.97, "isotope": "17O", "quadrupole_coupling_size_MHz": 3.83, "highest_NQR_line_MHz": 1.02}, "O2": {"Vzz_1e21_V_per_m2": 5.07, "asymmetry": 0.03, "isotope": "17O", "quadrupole_coupling_size_MHz": 3.14, "highest_NQR_line_MHz": 0.942}, "O3": {"Vzz_1e21_V_per_m2": 6.78, "asymmetry": 0.81, "isotope": "17O", "quadrupole_coupling_size_MHz": 4.2, "highest_NQR_line_MHz": 1.14}, "O4": {"Vzz_1e21_V_per_m2": 6.88, "asymmetry": 0.36, "isotope": "17O", "quadrupole_coupling_size_MHz": 4.26, "highest_NQR_line_MHz": 1.25}, "O5": {"Vzz_1e21_V_per_m2": 5.06, "asymmetry": 0.08, "isotope": "17O", "quadrupole_coupling_size_MHz": 3.13, "highest_NQR_line_MHz": 0.938}, "O6": {"Vzz_1e21_V_per_m2": 6.87, "asymmetry": 0.51, "isotope": "17O", "quadrupole_coupling_size_MHz": 4.25, "highest_NQR_line_MHz": 1.22}}}, "structure": {"cell": {"a": 7.243, "b": 7.322, "c": 7.37, "alpha": 109.65, "beta": 108.67, "gamma": 109.05}, "sites": [["Rb", "1a", 0, 0, 0], ["Pu", "1b", 0, 0, 0.5], ["Pu", "1c", 0, 0.5, 0], ["Pu", "1d", 0.5, 0, 0], ["Pu", "1h", 0.5, 0.5, 0.5], ["O", "2i", 0.0155, 0.2739, 0.7888], ["O", "2i", 0.212, 0.2095, 0.4842], ["O", "2i", 0.2218, 0.7271, 0.9854], ["O", "2i", 0.279, 0.0074, 0.7851], ["O", "2i", 0.2835, 0.4983, 0.2856], ["O", "2i", 0.4852, 0.2097, 0.2226]], "relaxed_in": "r²SCAN+U (U = 1 eV on Pu)", "starting_structure": "a calculated one from the Alexandria database"}, "ground_state": {"method": "r²SCAN+U", "program": "dft", "energy_above_hull_meV_per_atom": 159, "magnetic_order": "ferrimagnetic", "kind_of_order_is_decided_in_this_method": false}, "notes_on_the_results": {"notes": ["In 10²¹ V/m², Vzz comes out as +47.7 (asymmetry 0.74) at Pu1, −28.9 (asymmetry 0.87) at Pu2, −42.8 (asymmetry 0.34) at Pu3 and +57.4 (asymmetry 0.48) at Pu4. That isn't given as a value, since the f shell may be partly filled, and this calculation can't be relied on for which of its orbitals are filled.", "Where the asymmetry is near 1, Vzz's sign and axis say little.", "The remaining notes are on the crystal's structure and ground state.", "The crystal's relaxation began in space group Im-3m with 17 atoms in the primitive cell, and didn't keep that symmetry.", "The ground state's moments on plutonium are the spins alone, without the orbital moments that spin–orbit coupling brings. The real moments on plutonium, and their order, may be quite different, or they may vanish.", "The magnetic order is undecided, since the lowest states are too close to rank with confidence.", "The electrons with a U may settle in several states, and this is the lowest that a search found in this cell."]}, "run_times": {"this_property": ["r²SCAN+U single point with electric field gradients (34 atoms, 80 k-points, spin-polarised): 4.8 min on 16 vCPUs (Intel Xeon)."]}}